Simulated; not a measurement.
{"formula": "FeSn2F6", "space_group": "P-1", "property": "magnetic ground state among collinear orders", "method": {"name": "r²SCAN+U+rVV10 (U = 2.5 eV on Fe)", "program": "dft", "known_error": "On oxides and halides with a U in our tests, it told rightly whether a magnet has a net moment or is an antiferromagnet in 158 of 184, missed measured ordered moments by 0.3 μB on average, and gave an order to 10 of 11 that really have none. Its competing phases and elements may have used one too. Put on one zero, their energies agreed within 0.13 meV per atom in nine of ten, but about one magnetic run in fifty ended in another state."}, "notes": ["The moments are spins alone, and a site's is that within a sphere whose radius is about 0.4 of its atom's shortest bond.", "A label such as F2 counts that element's sites, in the structure's order.", "The values with spin–orbit coupling rest on a further run, with no atom moved and the spins started along c. All the others leave it out.", "In our tests on five chlorides and bromides, the gap in r²SCAN with a U was up to 1.5 eV too narrow. We have tested no fluoride, whose gap may be several eV too narrow."], "caution": "Some of these results are doubtful; see the notes after them.", "values": {"magnetic_order": "antiferromagnetic", "kind_of_order_is_decided_in_this_method": true, "net_moment_μB_per_formula_unit": 0.0, "site_moments_μB": {"Fe": [3.47, -3.47], "F2": [0.04, -0.04]}, "with_spin_orbit": {"sizes_of_spin_moments_μB": {"Fe": 3.46}}, "without_it_on_the_same_k_points": {"sizes_of_spin_moments_μB": {"Fe": 3.47}}, "list_of_orders": [{"order": "the ground state's order (spins opposed in all of the Fe–Fe pairs at 4.21 Å, all at 5.94 Å and all at 5.98 Å)", "energy_meV_per_magnetic_atom": -1.0}, {"order": "spins opposed in all of the Fe–Fe pairs at 4.21 Å, all at 5.94 Å and none at 5.98 Å", "energy_meV_per_magnetic_atom": -0.9}, {"order": "spins opposed in all of the Fe–Fe pairs at 4.21 Å, none at 5.94 Å and all at 5.98 Å", "energy_meV_per_magnetic_atom": -0.8}, {"order": "spins opposed in all of the Fe–Fe pairs at 4.21 Å, none at 5.94 Å and none at 5.98 Å", "energy_meV_per_magnetic_atom": -0.6}, {"order": "parallel spins", "energy_meV_per_magnetic_atom": 0}]}, "structure": {"cell": {"a": 4.205, "b": 5.938, "c": 5.981, "alpha": 61.4, "beta": 90.04, "gamma": 89.73}, "sites": [["Fe", "1a", 0, 0, 0], ["Sn", "2i", 0.1612, 0.3372, 0.3306], ["F", "2i", 0.2021, 0.3699, 0.8879], ["F", "2i", 0.2054, 0.8896, 0.7634], ["F", "2i", 0.2007, 0.7378, 0.3666]], "relaxed_in": "r²SCAN+U+rVV10 (U = 2.5 eV on Fe)", "starting_structure": "a calculated one from the Alexandria database"}, "ground_state": {"method": "r²SCAN+U+rVV10", "program": "dft", "energy_above_hull_meV_per_atom": 81}, "notes_on_the_results": {"notes": ["By their coarse meshes of k-points, the list's energies can be several meV off.", "Another structure of this formula, one from Alexandria in space group P2_1/c, lies 34 meV per atom below the crystal.", "Spins are opposed in all of the Fe–Fe pairs at 4.21 Å and in all at 5.94 Å. The spins form alternating (111) layers, 3.3 Å apart.", "This is the lowest state found from nine collinear starts. The list's distances and energies, per Fe, are from rougher runs with fewer k-points, on the structure relaxed from parallel spins. With the full k-points, and relaxed only where that promised a gain, this state lies 1.0 meV per Fe below parallel spins. Relaxing this order promised next to no gain, so its structure is the one to which the parallel start relaxed. The list leaves out further states, from −0.5 up.", "The electrons with a U may settle in several states, and this is the lowest that a search found in this cell."]}}